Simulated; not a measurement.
{"formula": "Zn3Al2S6", "space_group": "R3", "property": "electronic permittivity and Born charges", "method": {"name": "HSE06 perturbation theory, with the ions held, on the structure from r²SCAN", "program": "dft", "known_error": "In our tests of HSE06 on 19 crystals without moments, the electronic permittivity was typically 2% from the measured one, and at worst 35% too low."}, "notes": ["The indices and the reflectance, at normal incidence, hold well below the gap and above the vibrations, and the polarisability is by Clausius and Mossotti's relation. A single permittivity is a mean over directions, and the single index and the reflectance follow from the mean electronic permittivity. The principal indices are listed lowest first, and the birefringence is their spread.", "Tensors have x along a and y in the plane of a and b, and a Born tensor is that of the atom at its site's listed position, with a row for each direction of the field. An element's sites are numbered in the structure's order.", "The structure's stability wasn't tested in HSE06.", "The remaining notes are on the crystal's structure and ground state.", "The gap in r²SCAN is typically 20 to 30% too narrow, by our tests."], "caution": "Some of these results are doubtful; see the notes after them.", "values": {"electronic_permittivity": 4.73, "refractive_index": 2.18, "principal_refractive_indices": [2.168, 2.168, 2.192], "birefringence": 0.024, "reflectance_below_the_gap": 0.137, "electronic_polarisability_Å3_per_formula_unit": 30.2, "electronic_permittivity_tensor": [[4.7, 0, 0], [0, 4.7, 0], [0, 0, 4.8]], "born_charges_e": [{"site": "Zn", "mean": 1.97, "tensor": [[1.96, -0.04, 0.22], [-0.05, 1.97, 0.01], [0.21, -0.18, 1.98]]}, {"site": "Al1", "mean": 2.61, "tensor": [[2.51, 0.38, 0], [-0.38, 2.51, 0], [0, 0, 2.8]]}, {"site": "Al2", "mean": 2.6, "tensor": [[2.54, -0.39, 0], [0.39, 2.54, 0], [0, 0, 2.73]]}, {"site": "S1", "mean": -2.01, "tensor": [[-1.88, 0, 0], [0, -1.88, 0], [0, 0, -2.27]]}, {"site": "S2", "mean": -2.02, "tensor": [[-1.97, 0.03, 0], [-0.03, -1.97, 0], [0, 0, -2.13]]}, {"site": "S3", "mean": -1.73, "tensor": [[-1.99, -0.04, 0], [0.04, -1.99, 0], [0, 0, -1.21]]}, {"site": "S4", "mean": -1.78, "tensor": [[-1.06, 0, -0.29], [-0.01, -2.34, -0.08], [-0.37, -0.02, -1.95]]}]}, "structure": {"cell": {"a": 6.558, "c": 18.353}, "sites": [["Zn", "9b", 0.005, 0.3172, 0], ["Al", "3a", 0, 0, 0.1653], ["Al", "3a", 0, 0, 0.5019], ["S", "3a", 0, 0, 0.2898], ["S", "3a", 0, 0, 0.6268], ["S", "3a", 0, 0, 0.9505], ["S", "9b", 0.0148, 0.3352, 0.1276]], "relaxed_in": "r²SCAN", "starting_structure": "a calculated one from the Materials Project"}, "ground_state": {"method": "r²SCAN", "program": "dft", "energy_above_hull_meV_per_atom": 25, "magnetic_order": "none"}, "notes_on_the_results": {"notes": ["Those differ slightly, which adds to the error of any difference between the runs, and can by itself fail a check.", "The field's k-mesh was a little too coarse. So HSE06's response is corrected by two thirds of the change that r²SCAN shows from that mesh to a converged one, since HSE06's electronic permittivity changed by about that share in our tests. Uncorrected, the mean electronic permittivity is 4.63."]}, "run_times": {"this_property": ["HSE06 single point (11 atoms, 16 k-points): 11 s on 16 vCPUs (Intel Xeon).", "HSE06 DFPT permittivity and Born charges with their ground state (11 atoms, 16 k-points): 4.2 min on 16 vCPUs (Intel Xeon).", "r²SCAN DFPT permittivity and Born charges with their ground state (11 atoms, 16 k-points): 72 s on 4 vCPUs (Intel Xeon).", "r²SCAN DFPT permittivity and Born charges with their ground state (11 atoms, 50 k-points, further k-points of its own for the field's response): 68 s on 4 vCPUs (Intel Xeon 6975P-C).", "Together these used 80 vCPU-minutes."]}}